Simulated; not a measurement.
{"formula": "Pt2PdGa", "space_group": "Fmmm", "property": "optical response and colour of a metal", "method": {"name": "r²SCAN", "program": "dft", "known_error": "In our tests on 21 metals, its reflectance near 633 nm missed the measured one by 4 percentage points in the median, but by 19 to 28 in copper, TiN and AuAl₂, and in an earlier test by 38 in VN."}, "notes": ["The spectrum is that of independent particles, without local fields or spin–orbit coupling. The free electrons' damping isn't calculated, but taken as 0.1 eV. The transitions between bands are smeared by 0.1 eV, and their lifetimes, which would smooth peaks and dips, are left out.", "A reflectance is a flat surface's at normal incidence, and the colour is that of its mirror reflection in daylight. They and ε are means over polarisations. The film is free-standing and has that mean ε, and the sunlight is AM1.5G. The sphere is far smaller than the wavelength, and a value for a range is a mean over photon energy.", "The lowest plasmon is taken as the first energy at which ε₁ rises through zero with an ε₂ under 2, or under 5 if that zero is sharp."], "structure": {"cell": {"a": 7.638, "b": 7.8, "c": 7.992}, "sites": [["Pt", "8f", 0.25, 0.25, 0.25], ["Pt", "8h", 0, 0.2034, 0], ["Pd", "8g", 0.3014, 0, 0], ["Ga", "8i", 0, 0, 0.2464]], "relaxed_in": "r²SCAN", "starting_structure": "a calculated one from the Alexandria database"}, "values": {"unscreened_plasma_energy_of_free_electrons_eV": 4.35, "least_unscreened_plasma_energy_over_polarisations_eV": 4.04, "polarisation_of_plasmon_and_onset": "along a", "lowest_plasmon_eV": null, "interband_onset_eV": null, "reflectance_percent": {"450 nm": 56, "550 nm": 65, "633 nm": 64, "650 nm": 63}, "permittivity_at_633_nm": {"ε1": -2.1, "ε2": 38}, "interband_ε2": {"0.5 eV": 76, "0.75 eV": 48, "1 eV": 29, "1.25 eV": 27, "1.5 eV": 31, "2 eV": 36, "3 eV": 15, "5 eV": 6.8}, "plasmonic_quality_−ε1/ε2_at_633_nm": 0.06, "colour_CIELAB": {"L*": 84, "a*": -1, "b*": 7, "C*": 7}, "sunlight_absorbed_by_an_opaque_piece_percent": 38, "daylight_through_a_10_nm_film_percent": 15, "width_of_hyperbolic_range_eV": 0.0, "absorption_of_a_small_sphere_in_water_um2_per_um3": {"400 to 700 nm": 13, "700 to 1350 nm": 4.3}, "mean_interband_ε2_from_800_to_2500_nm": 39}, "ground_state": {"method": "r²SCAN", "program": "dft", "energy_above_hull_meV_per_atom": 2, "magnetic_order": "none"}, "notes_on_the_results": {"notes": ["The DFT code found the electrons' ground state again for the spectrum, with its own PAW datasets, at the structure that an earlier build had relaxed. The spectrum's ε₁ includes, at each photon energy, the part from the empty bands above those that are summed, and from the atoms' cores where their datasets allow that.", "The free electrons' plasma energy is 4.35 eV (4.5 along a, 4.5 along b and 4.0 along c). The plasmon is given for light polarised along a, where the crystal conducts best. That polarisation's ε₁ first rises through zero at 1.26 eV, but with an ε₂ of 27 that is too damped to count as a plasmon. That polarisation has no plasmon up to 24 eV.", "Up to 8 eV, the mean ε₂ of the transitions between bands has a local peak of 38 at 1.9 eV. For light polarised along a, the ε₂ of the transitions between bands is already over 1 at 0.3 eV, the lowest energy that is looked at, so no onset is given.", "At 633 nm, by axis, ε is 2.2 + 37i along a, −8.3 + 36i along b and −0.24 + 40i along c. Depending on the polarisation, it reflects 62% along a, 67% along b and 64% along c, a contrast of 4 points by the unrounded values.", "The absorption of a small sphere of it in water has no strong, clear peak between 0.5 and 5 eV, but rises to 67 μm² per μm³ by 5 eV. The sphere's plasmon needs ε₁ near −3.5 and a small ε₂.", "From 5.17 eV to 6.15 eV, ε₁ is negative for one polarisation and positive for another, and that is the widest of several such stretches. But to count as hyperbolic it has to be larger in size than ε₂ in both, and no such range is 0.05 eV wide. Within that stretch it comes nearest at 5.60 eV, where ε is −0.21 + 6.8i along a, 0.23 + 6.9i along b and −0.64 + 7.1i along c."]}, "run_times": {"this_property": ["r²SCAN single point with independent-particle optics (8 atoms, 8×8×8 k-mesh, 68 empty bands, k·p interpolation between the k-points): 6.5 min on 16 vCPUs (Intel Xeon)."]}}